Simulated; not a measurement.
{"formula": "MnVAsO6", "space_group": "P-31c", "property": "a calculation that gave no result", "of": {"calculation": "magnetocrystalline anisotropy", "settings": {"functional": "r2SCAN", "self-consistent": true}}, "method": {"name": "magnetocrystalline anisotropy, for the crystal as relaxed in r²SCAN+U (U = 1.7 eV on Mn and 1 eV on V)", "program": "dft"}, "notes": ["The remaining notes are on the crystal's structure and ground state.", "In our tests on oxides of divalent Mn or Ni, the gap in r²SCAN with a U was mostly too narrow, by up to 1.8 eV.", "r²SCAN+U can choose the wrong magnetic order, or give one to a crystal that really has none."], "caution": "The crystal's structure or ground state is in some doubt; see the notes after the results.", "structure": {"cell": {"a": 4.869, "c": 9.195}, "sites": [["Mn", "2b", 0, 0, 0], ["V", "2c", "1/3", "2/3", 0.25], ["As", "2d", "2/3", "1/3", 0.25], ["O", "12i", 0.0073, 0.371, 0.6395]], "relaxed_in": "r²SCAN+U (U = 1.7 eV on Mn and 1 eV on V)", "starting_structure": "a calculated one from the Alexandria database"}, "ground_state": {"method": "r²SCAN+U", "program": "dft", "energy_above_hull_meV_per_atom": 67, "magnetic_order": "ferromagnetic", "kind_of_order_is_decided_in_this_method": false}, "notes_on_the_results": {"notes": ["The anisotropy is not settled, since with spin–orbit coupling it is left with under 0.1 eV of gap. The finest k-mesh has 75 points, with a smearing of 0.05 eV.", "The remaining notes are on the crystal's structure and ground state.", "The magnetic order is undecided, since the lowest states are too close to rank with confidence.", "The gap depends on the order: in r²SCAN+U and on the same k-points, another state, with opposed spins and no net moment, has a gap that is 0.28 eV wider."]}, "run_times": {"this_calculation": ["r²SCAN single point with force-theorem magnetic anisotropy, stopped by an error, 3 runs (18 atoms, 75 k-points, spin-polarised): 19 to 34 s each on 16 vCPUs (AMD EPYC), summing to 72 s.", "r²SCAN single point (18 atoms, 75 k-points, spin-polarised): 27 s on 4 vCPUs (AMD EPYC).", "pymatgen, Ewald sums of magnetic dipoles: 1 s on 4 vCPUs (AMD EPYC).", "r²SCAN+SOC single point, 5 runs (18 atoms): from 20 s to 1.9 min (both of those: 75 k-points) on 16 vCPUs (AMD EPYC), summing to 6.6 min.", "Together these used 2.1 vCPU-hours."]}}